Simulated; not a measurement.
{"formula": "Cs5AuBr4", "space_group": "I4/mmm", "property": "refractive index and optical absorption", "method": {"name": "r²SCAN+rVV10 by independent particles, moved to HSE06's gap, without excitons, local fields, phonons or spin–orbit coupling", "program": "dft", "known_error": "In our tests on 54 crystals with direct gaps over 1.2 eV, it missed the refractive index measured below the gap by 3% on average, while Abbe numbers were about a quarter too high, and absorption near the edge was often only half the measured."}, "notes": ["If p, d or f levels of Au form a band edge, spin–orbit coupling mixes them, which can shrink the spread between polarisations.", "The onsets share the error of HSE06's gap. In our tests on 150 semiconductors to which it gave 1 to 4 eV, HSE06 missed the measured gap by 0.3 eV on average, and was up to about 1 eV too narrow in ionic ones.", "Coordinates of k are in the reciprocal axes of the conventional cell.", "The remaining notes are on the crystal's structure and ground state.", "In our tests on compounds of Rh, Ir, Pd, Pt or Au with oxygen or a halogen, the gap in r²SCAN+rVV10 was typically 30 to 50% narrower than HSE06's, which may itself be too wide."], "values": {"refractive_index_at_long_wavelengths": 1.74, "electronic_permittivity": 3.03, "refractive_index_at_589_nm": 1.8, "refractive_index_at_589_nm_by_polarisation": {"across c": 1.81, "along c": 1.78}, "birefringence_at_long_wavelengths": 0.012, "birefringence_at_589_nm": 0.025, "abbe_number": 15, "onset_of_direct_absorption_at_1_per_μm_eV": 3.23, "onset_above_band_gap_eV": 0.0, "onset_of_direct_absorption_at_10_per_μm_eV": 4.21, "direct_absorption_at_589_nm_per_μm": 0, "efficiency_of_an_ideal_solar_cell_0.5_μm_thick_by_direct_absorption_percent": 2.6}, "structure": {"cell": {"a": 5.096, "c": 36.034}, "sites": [["Cs", "2a", 0, 0, 0], ["Cs", "4e", 0, 0, 0.1999], ["Cs", "4e", 0, 0, 0.4004], ["Au", "2b", 0, 0, 0.5], ["Br", "4e", 0, 0, 0.0998], ["Br", "4e", 0, 0, 0.3002]], "relaxed_in": "r²SCAN+rVV10", "starting_structure": "a calculated one from the Alexandria database"}, "ground_state": {"method": "r²SCAN+rVV10", "program": "dft", "energy_above_hull_meV_per_atom": 56, "magnetic_order": "none"}, "notes_on_the_results": {"notes": ["Every transition is moved up by 0.26 eV, which makes the least direct gap 3.23 eV, as in HSE06. That is also its band gap.", "The transition across r²SCAN+rVV10's least direct gap, at the zone-boundary point k = (0.5, 0, 0.5), is allowed: its Kane energy 2|p|²/m is 2.79 eV, as a mean over polarisations (4.2 across c and 0.00 along c).", "Some polarisation reaches 1 per μm at 3.23 eV, and at 4.14 eV all of them do, a spread of 0.91 eV. By axis, it is first reached at 3.23 eV across c and 4.14 eV along c.", "Up to 10 eV, the mean ε₂, smoothed by 0.1 eV, has 5 peaks, of which the lowest in energy and the most prominent are 2.1 at 4.8 eV, 1.9 at 5.5 eV, 2.6 at 7.3 eV and 2.8 at 8.8 eV."]}, "run_times": {"this_property": ["HSE06 single point with band energies (10 atoms, 25 k-points, bands at 3 k-points): 24 s on 16 vCPUs (Intel Xeon).", "r²SCAN+rVV10 single point with independent-particle optics (10 atoms, 49 k-points, 123 bands, k·p interpolation between the k-points): 51 s on 4 vCPUs (Intel Xeon).", "r²SCAN+rVV10 single point with independent-particle optics (10 atoms, 49 k-points, 1 k-point for the optics, 29 empty bands): 31 s on 4 vCPUs (Intel Xeon).", "Together these used 12 vCPU-minutes."]}}